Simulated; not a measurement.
{"formula": "Rb4HgBr7", "space_group": "C2/m", "property": "orbital make-up of the electronic states", "method": {"name": "r²SCAN+rVV10, with Löwdin's projections of the states", "program": "our DFT code", "known_error": "In our tests on 61 crystals, our DFT code and VASP agreed within 0.05 eV on a centre and 1 point on a share nine times in ten, but another choice of orbitals often changes a share by 10 to 60% of itself, and typically moves a centre by 0.1 eV, or by 0.3 for an early metal's d and 0.7 for a metal's p."}, "notes": ["Our DFT code projects the states on free atoms' orbitals, made orthogonal by Löwdin's method, and our own script averages over energy, so counts and shares are approximate.", "A shell's centre is the mean energy of the middle 80% of its filled states, over all its element's atoms, and its marks are the means around their 10% and 90% points. Its count includes its share of the bonds, so a formally empty shell has one too.", "Energies are from the Fermi level, and states are counted down to −17 eV. A shell may have gaps between its marks, so its centre is a mean and needn't be a level. Weight in a distant band can pull a mark far out, and the centre too.", "Densities of states are of both spins, and are converged to about 5%, except beside narrow peaks and in dips. Those at the Fermi level are averaged over about 0.1 eV, so beside a steep edge they take in its tail.", "The empty d shell of Rb isn't projected on, though those of Ca, Sr and Ba are. So the other atoms' figures take in part of that weight, and can read up to about a fifth higher than they would beside one of those three.", "The rest of the states lies in shells that aren't named, such as most elements' outer s, or in no orbital, as between the atoms. Most metals' empty p shells aren't projected on, so their neighbours' counts and shares take in part of that weight.", "These states are calculated without spin–orbit coupling, which would split Br 4p, Hg 5d and Rb 4p."], "caution": "The crystal's structure or ground state is in some doubt; see the notes after the results.", "structure": {"cell": {"a": 16.36, "b": 5.797, "c": 11.016, "beta": 118.64}, "sites": [["Rb", "4i", 0.2751, 0, 0.6985], ["Rb", "4i", 0.448, 0, 0.2612], ["Hg", "2a", 0, 0, 0], ["Br", "2b", 0, 0.5, 0], ["Br", "4i", 0.0701, 0, 0.2587], ["Br", "4i", 0.2347, 0, 0.9888], ["Br", "4i", 0.3437, 0, 0.4509]], "relaxed_in": "r²SCAN+rVV10", "starting_structure": "a calculated one from the Alexandria database"}, "values": {"filled_shells": {"Rb 4p": {"electrons_per_atom": 6.0, "centre_eV": -10.49, "lower_mark_eV": -10.6, "upper_mark_eV": -10.4}, "Hg 5d": {"electrons_per_atom": 9.9, "centre_eV": -7.23, "lower_mark_eV": -7.8, "upper_mark_eV": -6.2}, "Br 4p": {"electrons_per_atom": 5.6, "centre_eV": -2.38, "lower_mark_eV": -4.1, "upper_mark_eV": -1.5}}, "states_at_the_fermi_level_per_eV_per_atom": 0.047, "mean_states_per_eV_per_atom_in_ranges_from_the_fermi_level": {"−1.5 to 0 eV": 0.19, "−0.3 to 0 eV": 0.046, "0 to 0.3 eV": 0.051, "0 to 1.5 eV": 0.095}, "shares_at_the_fermi_level_percent": {"Br 4p": 97, "the rest": 3}, "states_at_the_fermi_level_per_eV_per_atom_of_its_element": {"Hg 5d": 0.0, "Br 4p": 0.078}}, "ground_state": {"method": "r²SCAN+rVV10", "program": "our DFT code", "energy_above_hull_meV_per_atom": 78, "magnetic_order": "none"}, "notes_on_the_results": {"notes": ["Within 1.5 eV of the Fermi level the density of states, per eV and atom and averaged over about 0.1 eV, is highest (2.08) at the lower end of that range. Unaveraged, it is under 0.002, as in a gap or a very light band, from about +1.04 to +1.24 eV.", "The remaining notes are on the crystal's structure and ground state.", "By the formula's charges, there are holes on its Hg or its anions, which r²SCAN+rVV10 may spread too far. So the real crystal may have moments or a gap, as most other salts with such holes do in our calculations."]}, "run_times": {"this_property": ["Our DFT code, r²SCAN+rVV10 single point with density of states (12 atoms, 7×7×7 k-mesh, 13×13×13 k-mesh for the density of states): 71 s on 16 vCPUs (AMD EPYC)."]}}